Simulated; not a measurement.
{"formula": "C14H15ClN2OPd", "space_group": "P-1", "property": "electric field gradients and quadrupole couplings", "method": {"name": "r²SCAN+rVV10", "program": "dft", "known_error": "In our tests on 74 crystals, 83 quadrupole couplings of various elements lay typically 10% from the measured ones, and within 25% four times in five, though small ones can be far off."}, "notes": ["The gradients are for atoms at rest. Vzz is the tensor's principal value of largest size. A coupling is the size of eQVzz/h, for the isotope's tabulated quadrupole moment Q (Stone, IAEA, INDC(NDS)-0833, 2021). A site's number counts its element's sites in the structure's order.", "Our tests had no ²H, and no ¹⁴N in a molecule. Where water or a CH₃, NH₃ or NH₄ group turns, a measured coupling is an average, and can be far smaller.", "The remaining notes are on the crystal's structure and ground state.", "In a crystal of molecules, the gap in r²SCAN+rVV10 was typically 35 to 45% narrower than by G₀W₀ in our tests."], "caution": "Some of these results are doubtful; see the notes after them.", "structure": {"cell": {"a": 9.055, "b": 9.07, "c": 9.977, "alpha": 90.13, "beta": 108.75, "gamma": 115.63}, "sites": [["N", "2i", 0.2209, 0.3055, 0.0781], ["N", "2i", 0.2741, 0.1384, 0.7316], ["H", "2i", 0.0592, 0.1116, 0.6058], ["H", "2i", 0.0948, 0.8019, 0.858], ["H", "2i", 0.1692, 0.4076, 0.5318], ["H", "2i", 0.1663, 0.5842, 0.4543], ["H", "2i", 0.1721, 0.6591, 0.6996], ["H", "2i", 0.1913, 0.5034, -0.0047], ["H", "2i", 0.1893, 0.6217, 0.2186], ["H", "2i", 0.2369, 0.1093, 0.1761], ["H", "2i", 0.2373, 0.211, 0.4059], ["H", "2i", 0.2794, 0.8986, 0.114], ["H", "2i", 0.3258, 0.9791, 0.546], ["H", "2i", 0.3667, 0.5793, 0.5434], ["H", "2i", 0.4455, 0.6342, 0.7914], ["H", "2i", 0.4564, 0.8577, 0.3917], ["H", "2i", 0.4975, 0.958, 0.6807], ["Pd", "2i", 0.2391, 0.2259, 0.8962], ["C", "2i", 0.2052, 0.445, 0.0899], ["C", "2i", 0.206, 0.5106, 0.2156], ["C", "2i", 0.2126, 0.7869, 0.8996], ["C", "2i", 0.2229, 0.4316, 0.3352], ["C", "2i", 0.2308, 0.2245, 0.1909], ["C", "2i", 0.2322, 0.2831, 0.3195], ["C", "2i", 0.2298, 0.5037, 0.4734], ["C", "2i", 0.2582, 0.7099, 0.8106], ["C", "2i", 0.3192, 0.8453, 0.0432], ["C", "2i", 0.4105, 0.1142, 0.7547], ["C", "2i", 0.4145, 0.6967, 0.8629], ["C", "2i", 0.4446, 0.0435, 0.6403], ["C", "2i", 0.4728, 0.238, 0.9959], ["C", "2i", 0.4743, 0.832, 0.0957], ["O", "2i", 0.1549, 0.0938, 0.5939], ["Cl", "2i", 0.0442, 0.8046, 0.2657]], "relaxed_in": "r²SCAN+rVV10", "starting_structure": "a measured one from the Crystallography Open Database"}, "values": {"sites": {"N1": {"Vzz_1e21_V_per_m2": -4.54, "asymmetry": 0.06, "isotope": "14N", "quadrupole_coupling_size_MHz": 2.24, "highest_NQR_line_MHz": 1.72}, "N2": {"Vzz_1e21_V_per_m2": 8.69, "asymmetry": 0.37, "isotope": "14N", "quadrupole_coupling_size_MHz": 4.3, "highest_NQR_line_MHz": 3.62}, "H1": {"Vzz_1e21_V_per_m2": 3.15, "asymmetry": 0.21, "isotope": "2H", "quadrupole_coupling_size_MHz": 0.218, "highest_NQR_line_MHz": 0.175}, "H2": {"Vzz_1e21_V_per_m2": 2.92, "asymmetry": 0.06, "isotope": "2H", "quadrupole_coupling_size_MHz": 0.202, "highest_NQR_line_MHz": 0.154}, "H3": {"Vzz_1e21_V_per_m2": 2.75, "asymmetry": 0.03, "isotope": "2H", "quadrupole_coupling_size_MHz": 0.19, "highest_NQR_line_MHz": 0.144}, "H4": {"Vzz_1e21_V_per_m2": 2.74, "asymmetry": 0.04, "isotope": "2H", "quadrupole_coupling_size_MHz": 0.189, "highest_NQR_line_MHz": 0.144}, "H5": {"Vzz_1e21_V_per_m2": 2.9, "asymmetry": 0.06, "isotope": "2H", "quadrupole_coupling_size_MHz": 0.2, "highest_NQR_line_MHz": 0.153}, "H6": {"Vzz_1e21_V_per_m2": 2.78, "asymmetry": 0.08, "isotope": "2H", "quadrupole_coupling_size_MHz": 0.192, "highest_NQR_line_MHz": 0.147}, "H7": {"Vzz_1e21_V_per_m2": 2.76, "asymmetry": 0.07, "isotope": "2H", "quadrupole_coupling_size_MHz": 0.191, "highest_NQR_line_MHz": 0.146}, "H8": {"Vzz_1e21_V_per_m2": 2.85, "asymmetry": 0.08, "isotope": "2H", "quadrupole_coupling_size_MHz": 0.197, "highest_NQR_line_MHz": 0.151}, "H9": {"Vzz_1e21_V_per_m2": 2.78, "asymmetry": 0.06, "isotope": "2H", "quadrupole_coupling_size_MHz": 0.192, "highest_NQR_line_MHz": 0.147}, "H10": {"Vzz_1e21_V_per_m2": 2.87, "asymmetry": 0.07, "isotope": "2H", "quadrupole_coupling_size_MHz": 0.198, "highest_NQR_line_MHz": 0.152}, "H11": {"Vzz_1e21_V_per_m2": 2.74, "asymmetry": 0.03, "isotope": "2H", "quadrupole_coupling_size_MHz": 0.189, "highest_NQR_line_MHz": 0.143}, "H12": {"Vzz_1e21_V_per_m2": 2.76, "asymmetry": 0.03, "isotope": "2H", "quadrupole_coupling_size_MHz": 0.191, "highest_NQR_line_MHz": 0.145}, "H13": {"Vzz_1e21_V_per_m2": 2.92, "asymmetry": 0.07, "isotope": "2H", "quadrupole_coupling_size_MHz": 0.202, "highest_NQR_line_MHz": 0.155}, "H14": {"Vzz_1e21_V_per_m2": 2.77, "asymmetry": 0.03, "isotope": "2H", "quadrupole_coupling_size_MHz": 0.192, "highest_NQR_line_MHz": 0.145}, "H15": {"Vzz_1e21_V_per_m2": 2.81, "asymmetry": 0.04, "isotope": "2H", "quadrupole_coupling_size_MHz": 0.194, "highest_NQR_line_MHz": 0.147}, "Pd": {"Vzz_1e21_V_per_m2": null}, "C1": {"Vzz_1e21_V_per_m2": 3.1, "asymmetry": 0.97}, "C2": {"Vzz_1e21_V_per_m2": 2.92, "asymmetry": 0.08}, "C3": {"Vzz_1e21_V_per_m2": 2.77, "asymmetry": 0.07}, "C4": {"Vzz_1e21_V_per_m2": 3.9, "asymmetry": 0.21}, "C5": {"Vzz_1e21_V_per_m2": -2.87, "asymmetry": 0.98}, "C6": {"Vzz_1e21_V_per_m2": 2.82, "asymmetry": 0.04}, "C7": {"Vzz_1e21_V_per_m2": 0.81, "asymmetry": 0.67}, "C8": {"Vzz_1e21_V_per_m2": 2.97, "asymmetry": 0.21}, "C9": {"Vzz_1e21_V_per_m2": 2.97, "asymmetry": 0.16}, "C10": {"Vzz_1e21_V_per_m2": 2.64, "asymmetry": 0.73}, "C11": {"Vzz_1e21_V_per_m2": 2.59, "asymmetry": 0.14}, "C12": {"Vzz_1e21_V_per_m2": 1.04, "asymmetry": 0.78}, "C13": {"Vzz_1e21_V_per_m2": 3.16, "asymmetry": 0.35}, "C14": {"Vzz_1e21_V_per_m2": 1.92, "asymmetry": 0.71}, "O": {"Vzz_1e21_V_per_m2": 20.8, "asymmetry": 0.74, "isotope": "17O", "quadrupole_coupling_size_MHz": 12.9, "highest_NQR_line_MHz": 3.55}, "Cl": {"Vzz_1e21_V_per_m2": 8.56, "asymmetry": 0.3, "Vzz_axis": "at 79° to the line to its nearest atom, an H", "isotope": "35Cl", "quadrupole_coupling_size_MHz": 16.9, "highest_NQR_line_MHz": 8.58}}}, "ground_state": {"method": "r²SCAN+rVV10", "program": "dft", "energy_above_hull_meV_per_atom": 233, "magnetic_order": "none"}, "notes_on_the_results": {"notes": ["In 10²¹ V/m², Vzz comes out as +4.78 (asymmetry 0.40) at Pd. That isn't given as a value, since it's what is left of large parts that cancel, on which our codes have disagreed.", "By Löwdin's projections, Cl's p orbital along the axis of Vzz holds 1.79 electrons, and the two across it 1.92 each on average. These counts move charge from anions to cations, so they compare only between sites with like neighbours, and to about 0.03 electron. In our tests an imbalance of under 0.2 electron followed the gradient poorly.", "Where the asymmetry is near 1, Vzz's sign and axis say little."]}, "run_times": {"this_property": ["r²SCAN+rVV10 single point with electric field gradients (68 atoms, 4×4×4 k-mesh): 38 s on 16 vCPUs (Intel Xeon).", "r²SCAN+rVV10 single point (68 atoms, 4×4×4 k-mesh): 1.7 min on 16 vCPUs (Intel Xeon).", "Together these used 38 vCPU-minutes."]}}